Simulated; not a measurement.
{"formula": "MnCr2RuO8", "space_group": "Cmmm", "property": "plasma frequency and Fermi velocity", "method": {"name": "r²SCAN+U (U = 1.7 eV on Mn and 1 eV on Cr)", "program": "The DFT code and BoltzTraP2 26.3.1", "known_error": "In our tests on 28 metals, its plasma frequencies missed the measured ones by 13% in the median and were mostly too high, most of all in the magnets Fe and FeSn, at 1.7 and 2.6 times the measured."}, "notes": ["BoltzTraP2 interpolated the bands from 2662 irreducible k-points. The sums over the Fermi surface are at 300 K, without spin–orbit coupling. The plasma frequency is Drude's, unscreened. All electrons are taken to have one mean free path λ, which isn't calculated. Correlations that make electrons heavier are left out.", "These figures depend on the U, and this method can leave a real Mott insulator metallic.", "These are the figures of the magnetic order that is given, and can change much with that order.", "The remaining notes are on the crystal's structure and ground state.", "r²SCAN+U can choose the wrong magnetic order, or give one to a crystal that really has none."], "caution": "The crystal's structure or ground state is in some doubt; see the notes after the results.", "values": {"plasma_frequency_eV": 1.75, "rms_fermi_velocity_1e5_m_per_s": 1.8, "resistivity_times_mean_free_path_1e-16_ohm_m2": 33.1, "lowest_plasma_frequency_eV": 1.03, "highest_plasma_frequency_eV": 2.36, "resistivity_times_mean_free_path_along_best_axis_1e-16_ohm_m2": 20.5, "resistivity_times_mean_free_path_along_worst_axis_1e-16_ohm_m2": 64.0}, "structure": {"cell": {"a": 6.279, "b": 6.354, "c": 5.885}, "sites": [["Mn", "2a", 0, 0, 0], ["Cr", "4l", 0, 0.5, 0.2451], ["Ru", "2d", 0, 0, 0.5], ["O", "4g", 0.3025, 0, 0], ["O", "4h", 0.306, 0, 0.5], ["O", "8n", 0, 0.1949, 0.2464]], "relaxed_in": "r²SCAN+U (U = 1.7 eV on Mn and 1 eV on Cr)", "starting_structure": "a calculated one from the Alexandria database"}, "ground_state": {"method": "r²SCAN+U", "program": "dft", "energy_above_hull_meV_per_atom": 17, "magnetic_order": "antiferromagnetic", "kind_of_order_is_decided_in_this_method": false}, "notes_on_the_results": {"notes": ["The plasma frequency is 2.36 eV along c, 1.59 along b and 1.03 along a, with a root mean square of 1.75. On their own k-mesh, these sums have 0.35 states per eV and atom at the Fermi level.", "The resistivity times λ is 20.5 × 10⁻¹⁶ Ω m² along c, 38.1 along b and 64.0 along a, with a harmonic mean of 33.1.", "The remaining notes are on the crystal's structure and ground state.", "The magnetic order is undecided, since the lowest states are too close to rank with confidence.", "The crystal comes out as a metal with its U, which suits insulators: a U favours moments, and an order of charges or orbitals that would open a gap can be missed.", "The ground state leaves out spin–orbit coupling, which is strong on Ru, and can change or remove the moments, and with them the order and any gap."]}, "run_times": {"this_property": ["r²SCAN+U single point with band energies, 16 runs (24 atoms, 392 k-points, spin-polarised): from 42 s (bands at 72 k-points) to 3.4 min (bands at 444 k-points) on 16 vCPUs, summing to 20 min.", "BoltzTraP2, band interpolation and Boltzmann transport, 5 runs (24 atoms, 12 bands): from 3 s (72 irreducible k-points) to 42 s (2,662 irreducible k-points) on 4 vCPUs, summing to 62 s.", "Together these used 5.4 vCPU-hours."]}}